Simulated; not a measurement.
{"formula": "AuNb2S6", "space_group": "C2/m", "property": "Mössbauer parameters", "of": {"nucleus": "197Au"}, "method": {"name": "r²SCAN+rVV10", "program": "dft", "known_error": "Those of linear gold(I) were 11 to 38% too small, and those of square-planar gold(III) up to 1.9 mm/s off, most of all where the measured one is near zero."}, "notes": ["Spin–orbit coupling is left out, which can move the gradients at and beside Au. In our tests it moved some heavy elements' by next to nothing, and Bi's in Bi₂Se₃ by over half."], "structure": {"cell": {"a": 11.951, "b": 3.3, "c": 10.032, "beta": 115.56}, "sites": [["Au", "2a", 0, 0, 0], ["Nb", "4i", 0.3144, 0, 0.705], ["S", "4i", 0.0138, 0, 0.2448], ["S", "4i", 0.2215, 0, 0.1315], ["S", "4i", 0.3405, 0, 0.4585]], "relaxed_in": "r²SCAN+rVV10", "starting_structure": "a calculated one from the Alexandria database"}, "values": {"sites": {"Au": {"isomer_shift_mm_per_s": null, "quadrupole_splitting_mm_per_s": 1.61, "Vzz_1e21_V_per_m2": 15.1, "asymmetry": 0.22, "Vzz_axis": "along b"}}}, "ground_state": {"method": "r²SCAN+rVV10", "program": "dft", "energy_above_hull_meV_per_atom": 38, "magnetic_order": "none"}, "notes_on_the_results": {"notes": ["The parameters are for atoms at rest. Velocities are for the γ ray of 77.3 keV. The splitting has the sign of eQVzz, for the ground level's tabulated quadrupole moment Q of +547 mb (Stone, IAEA, INDC(NDS)-0833, 2021).", "At Au the isomer shift comes out as +1.60 mm/s.", "By Löwdin's projections in the DFT code, Au's d orbitals hold 9.40 electrons, and dxy + dx²−y² − (dxz + dyz)/2 − dz² is −0.34, with z along the axis of Vzz. These counts move charge from anions to cations, so they compare only between sites with like neighbours, and to about 0.03 electron. A positive imbalance makes Vzz more positive, but uneven p orbitals, which aren't counted, often outweigh it.", "The isomer shift is against a source in Pt, from the density at the nucleus by a straight line that is fitted to the measured shifts of 12 sites. It misses those by nearly a fifth of their range, so the shift isn't given as a value."]}, "run_times": {"this_property": ["r²SCAN+rVV10 single point with electric field gradients (9 atoms, 2,541 k-points): 62 s on 16 vCPUs (Intel Xeon).", "r²SCAN+rVV10 single point with electric field gradients on a coarser k-mesh as a check (9 atoms, 1,152 k-points): 2.4 min on 4 vCPUs (Intel Xeon).", "r²SCAN+rVV10 single point (9 atoms, 525 k-points): 13 s on 16 vCPUs (AMD EPYC).", "Together these used 30 vCPU-minutes."]}}